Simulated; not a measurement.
{"formula": "Ba2Ta2S7", "space_group": "C2/m", "property": "band gap", "method": {"name": "HSE06, without phonons or spin–orbit coupling, but for the values that name the coupling", "program": "dft", "known_error": "In our tests on 150 semiconductors to which it gave 1 to 4 eV, HSE06 missed the measured gap by 0.3 eV on average, and was up to about 1 eV too narrow in ionic ones."}, "notes": ["The change that spin–orbit coupling makes to the gap is from HSE06 made self-consistent with it.", "Coordinates of k are in the reciprocal axes of the conventional cell."], "structure": {"cell": {"a": 9.926, "b": 11.473, "c": 6.302, "beta": 100}, "sites": [["Ba", "4g", 0, 0.2756, 0], ["Ta", "4i", 0.2277, 0, 0.4418], ["S", "2c", 0, 0, 0.5], ["S", "4i", 0.3703, 0, 0.7576], ["S", "8j", 0.2348, 0.3398, 0.7443]], "relaxed_in": "r²SCAN+rVV10", "starting_structure": "a calculated one from the Alexandria database"}, "values": {"band_gap_eV": 2.76, "gap_type": "indirect", "valence_top_at": "zone-boundary point k = (0, 0, 0.5)", "conduction_bottom_at": "zone-boundary point k = (0, 1, 0.5)", "least_direct_gap_eV": 2.87, "least_direct_gap_at": "zone-boundary point k = (0, 1, 0.5)", "band_gap_with_spin_orbit_eV": 2.73, "least_direct_gap_with_spin_orbit_eV": 2.83}, "ground_state": {"method": "r²SCAN+rVV10", "program": "dft", "energy_above_hull_meV_per_atom": 178, "band_gap_eV": 2.17, "band_gap_with_spin_orbit_eV": 2.13, "magnetic_order": "none"}, "run_times": {"this_property": ["HSE06 single point with band energies, 2 runs (11 atoms): 11 s (12 k-points, bands at 2 k-points) and 18 s (24 k-points, bands at 5 k-points) on 16 vCPUs (AMD EPYC).", "HSE06+SOC single point with band energies (11 atoms, 12 k-points, bands at 2 k-points): 50 s on 16 vCPUs (AMD EPYC).", "Together these used 21 vCPU-minutes."]}}